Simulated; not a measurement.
{"formula": "Li2MnSn3O8", "space_group": "R-3m", "property": "magnetocrystalline anisotropy and orbital moments", "method": {"name": "r²SCAN with spin–orbit coupling, by second variation with a local stand-in for r²SCAN's exchange–correlation kernel in the spins' response", "program": "dft", "known_error": "On insulators with first-row d³ or high-spin d⁵ ions in our tests, it missed the measured anisotropy by up to 0.35 meV per magnetic atom."}, "notes": ["The finest k-mesh has 392 points, with 189 empty bands and a smearing of 0.05 eV.", "The anisotropy is for 0 K, and includes the dipolar energy.", "An element's sites are numbered as they come in the structure.", "The remaining notes are on the crystal's structure and ground state.", "In our tests on oxides of divalent Mn or Ni, the gap in r²SCAN with a U was mostly too narrow, by up to 1.8 eV.", "r²SCAN+U can choose the wrong magnetic order, or give one to a crystal that really has none."], "caution": "Some of these results are doubtful; see the notes after them.", "structure": {"cell": {"a": 6.242, "c": 15.41}, "sites": [["Li", "6c", 0, 0, 0.3853], ["Mn", "3a", 0, 0, 0], ["Sn", "9d", 0.5, 0, 0.5], ["O", "6c", 0, 0, 0.24], ["O", "18h", 0.1533, 0.8467, 0.0935]], "relaxed_in": "r²SCAN+U (U = 1.7 eV on Mn)", "starting_structure": "a calculated one, made by putting other elements into a structure from the Materials Project or the Crystallography Open Database and relaxing it with the learned potential PET-OMat"}, "values": {"anisotropy_constant_MJ_per_m3": -0.027, "anisotropy_energy_meV_per_magnetic_atom": -0.029, "easy_plane_at_right_angles_to": "c", "direction_is_clear_of_the_known_error": false}, "ground_state": {"method": "r²SCAN+U", "program": "dft", "energy_above_hull_meV_per_atom": 28, "magnetic_order": "antiferromagnetic"}, "notes_on_the_results": {"notes": ["In the calculated order, spins are parallel out to 6.24 Å, and opposed in all of the Mn–Mn pairs at 6.27 Å and in all at 8.85 Å. The real crystal's pattern can be another.", "Spin–orbit coupling is added to the collinear state by second variation. In r²SCAN the spin moments within atomic spheres are Mn ±4.23, O2 ±0.03 μB. This calculation leaves out the U, so its moments and gap differ from the ground state's. Without spin–orbit coupling, and on a rough k-mesh, the gap is about 0.7 eV.", "The spins come out lying in the plane at right angles to c. Along c they cost 0.0288 meV per magnetic atom more, so K = −0.0266 MJ/m³. K is less than semilocal functionals usually miss by in an insulator, so which direction is easier isn't settled.", "In meV per magnetic atom, the energy along a less that along c is made of +0.0100 from spin–orbit coupling in second variation and −0.0388 from the dipolar fields of every atom's moment, an anion's too (without a sample's shape). Half the change in each element's spin–orbit energy is Li +0.0000, Mn +0.0081, Sn +0.0028, O −0.0007. That splits what two elements cause together equally between them, and would add up to the first part if second order were exact.", "Orbital moments within atomic spheres are all under 0.002 μB."]}, "run_times": {"this_property": ["r²SCAN single point with force-theorem magnetic anisotropy, 3 runs (28 atoms, spin-polarised): from 33 s (49 k-points) to 2.0 min (49 k-points, 392-point k-mesh for the non-self-consistent bands) on 16 vCPUs (Intel Xeon), summing to 3.2 min.", "pymatgen, Ewald sums of magnetic dipoles: 1 s on 4 vCPUs (AMD EPYC).", "Together these used 51 vCPU-minutes."]}}